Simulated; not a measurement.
{"formula": "Ni(BrO4)2·6H2O", "space_group": "P-3", "property": "magnetic ground state among collinear orders", "method": {"name": "r²SCAN+rVV10", "program": "dft", "known_error": "On insulators without a U in our tests, it told rightly whether a magnet has a net moment or is an antiferromagnet in 124 of 135, missed measured ordered moments by 0.4 μB on average, and gave an order to 9 of 22 that really have none. Its competing phases and elements may have used any of our builds. Put on one zero, their energies agreed within 0.13 meV per atom in nine of ten, but about one magnetic run in fifty ended in another state."}, "notes": ["The moments are spins alone, and a site's is that within a sphere whose radius is about 0.4 of its atom's shortest bond.", "Without a U, the gap in r²SCAN+rVV10 of a compound with moments on an open d shell can be several times too narrow."], "caution": "Some of these results are doubtful; see the notes after them.", "structure": {"cell": {"a": 7.84, "c": 4.879}, "sites": [["Ni", "1a", 0, 0, 0], ["H", "6g", 0.1074, 0.359, 0.1515], ["H", "6g", 0.0662, 0.7934, 0.3377], ["Br", "2d", "1/3", "2/3", 0.677], ["O", "2d", "1/3", "2/3", 0.345], ["O", "6g", 0.0828, 0.2401, 0.2489], ["O", "6g", 0.1218, 0.4935, 0.789]], "relaxed_in": "r²SCAN+rVV10", "starting_structure": "a measured one from the Crystallography Open Database"}, "values": {"magnetic_order": "ferromagnetic", "kind_of_order_is_decided_in_this_method": false, "net_moment_μB_per_formula_unit": 2.0, "magnetisation_T": 0.09, "site_moments_μB": {"Ni": 1.7}, "list_of_orders": [{"order": "spins opposed in none of the Ni–Ni pairs at 4.88 Å and 2/3 at 7.84 Å", "energy_meV_per_magnetic_atom": 0.0}, {"order": "parallel spins", "energy_meV_per_magnetic_atom": 0}, {"order": "spins opposed in all of the Ni–Ni pairs at 4.88 Å and 2/3 at 7.84 Å", "energy_meV_per_magnetic_atom": 0.1}, {"order": "spins opposed in all of the Ni–Ni pairs at 4.88 Å and none at 7.84 Å", "energy_meV_per_magnetic_atom": 0.1}]}, "ground_state": {"method": "r²SCAN+rVV10", "program": "dft", "energy_above_hull_meV_per_atom": 128}, "notes_on_the_results": {"notes": ["By their coarse meshes of k-points, the list's energies can be several meV off.", "The lowest orders that were compared lie within 1 meV per magnetic atom of each other, so in this method the crystal would order only below about 10 K, if at all, unless other pairs of spins couple more strongly.", "Its volume ends 11% smaller and its cell's c ends 10% shorter than in the measured structure from which it began. The calculation leaves out thermal and zero-point expansion.", "The magnetic order is undecided, since the lowest states are too close to rank with confidence. One of them has opposed spins and no net moment, and the values are for another.", "This is the lowest state found from nine collinear starts. The list's distances and energies, per Ni, are from rougher runs with fewer k-points, on the structure relaxed from parallel spins. With the full k-points, and relaxed only where that promised a gain, the best other state lies within 0.1 meV per Ni of it. The list leaves out the state without moments, which lies at +2120.", "Removing the spin costs 2.1 eV with no atom moved, so that wasn't relaxed."]}}